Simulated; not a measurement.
{"formula": "YNi2Ga5", "space_group": "Immm", "property": "plasma frequency and Fermi velocity", "method": {"name": "r²SCAN", "program": "The DFT code and BoltzTraP2 26.3.1", "known_error": "In our tests on 28 metals, its plasma frequencies missed the measured ones by 13% in the median and were mostly too high, most of all in the magnets Fe and FeSn, at 1.7 and 2.6 times the measured."}, "notes": ["BoltzTraP2 interpolated the bands from 268 irreducible k-points. The sums over the Fermi surface are at 300 K, without spin–orbit coupling. The plasma frequency is Drude's, unscreened. All electrons are taken to have one mean free path λ, which isn't calculated. Correlations that make electrons heavier are left out."], "structure": {"cell": {"a": 3.882, "b": 6.962, "c": 9.447}, "sites": [["Y", "2a", 0, 0, 0], ["Ni", "4j", 0.5, 0, 0.2577], ["Ga", "2d", 0.5, 0, 0.5], ["Ga", "8l", 0, 0.1928, 0.3459]], "relaxed_in": "r²SCAN", "starting_structure": "a calculated one from the Alexandria database"}, "values": {"plasma_frequency_eV": 5.21, "rms_fermi_velocity_1e5_m_per_s": 7.73, "resistivity_times_mean_free_path_1e-16_ohm_m2": 14.5, "lowest_plasma_frequency_eV": 4.79, "highest_plasma_frequency_eV": 5.51, "resistivity_times_mean_free_path_along_best_axis_1e-16_ohm_m2": 13.0, "resistivity_times_mean_free_path_along_worst_axis_1e-16_ohm_m2": 16.7}, "ground_state": {"method": "r²SCAN", "program": "dft", "energy_above_hull_meV_per_atom": 49, "magnetic_order": "none"}, "notes_on_the_results": {"notes": ["The plasma frequency is 5.51 eV along a, 5.30 along c and 4.79 along b, with a root mean square of 5.21. On their own k-mesh, these sums have 0.28 states per eV and atom at the Fermi level.", "The resistivity times λ is 13.0 × 10⁻¹⁶ Ω m² along a, 14.3 along c and 16.7 along b, with a harmonic mean of 14.5."]}, "run_times": {"this_property": ["r²SCAN single point with band energies (8 atoms, 360 k-points, bands at 106 k-points): 18 s on 4 vCPUs (AMD EPYC).", "r²SCAN single point with band energies, 2 runs (8 atoms, 360 k-points): 12 s (bands at 268 k-points) and 14 s (bands at 320 k-points) on 16 vCPUs (AMD EPYC).", "BoltzTraP2, band interpolation and Boltzmann transport, 2 runs (8 atoms, 5 bands): 7 s (268 irreducible k-points) and 8 s (106 irreducible k-points) on 4 vCPUs (AMD EPYC).", "Together these used 9.1 vCPU-minutes."]}}